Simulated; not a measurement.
{"formula": "C12H12BN8Tl", "space_group": "P-1", "property": "band gap under pressure", "method": {"name": "r²SCAN+rVV10, from cells of slightly less and more volume with the shape and atoms relaxed, at 0 K", "program": "dft", "known_error": "In our tests of r²SCAN on nine mostly stiff crystals without moments, the gap's dE/d ln V was on average 1.0 eV from the measured one and its dE/dP 7 meV per GPa, though a soft crystal's error per GPa can be many times that."}, "notes": ["Its molecules, chains or layers are only weakly bound to one another, so the modulus, and any slope per GPa, is rough.", "The slopes leave out spin–orbit coupling, which can change them.", "The remaining notes are on the crystal's structure and ground state.", "The gap in r²SCAN+rVV10 is typically 20 to 30% too narrow, by our tests.", "With spin–orbit coupling a gap in r²SCAN+rVV10 is usually too narrow, so it needn't be nearer the real one than the gap without."], "structure": {"cell": {"a": 8.27, "b": 8.737, "c": 10.159, "alpha": 92.44, "beta": 100.66, "gamma": 104.99}, "sites": [["Tl", "2i", 0.0367, 0.3221, 0.1241], ["B", "2i", 0.3998, 0.2877, 0.7227], ["C", "2i", 0.1597, 0.6939, 0.3157], ["C", "2i", 0.1997, 0.0326, 0.7872], ["C", "2i", 0.2026, 0.3025, 0.4944], ["C", "2i", 0.2003, 0.0903, 0.3792], ["C", "2i", 0.2511, 0.4855, 0.8076], ["C", "2i", 0.2511, 0.0727, 1.0027], ["C", "2i", 0.3045, 0.0956, 0.5017], ["C", "2i", 0.3035, 0.7464, 0.1608], ["C", "2i", 0.3195, 0.6789, 0.3661], ["C", "2i", 0.3502, 0.2024, 0.9572], ["C", "2i", 0.3834, 0.7071, 0.7459], ["C", "2i", 0.4676, 0.5975, 0.7178], ["N", "2i", 0.1371, 0.2214, 0.3753], ["N", "2i", 0.1569, 0.967, 0.8949], ["N", "2i", 0.1503, 0.7368, 0.1864], ["N", "2i", 0.2476, 0.6356, 0.8025], ["N", "2i", 0.3056, 0.2319, 0.5759], ["N", "2i", 0.3168, 0.1761, 0.8189], ["N", "2i", 0.3824, 0.4554, 0.7581], ["N", "2i", 0.4121, 0.7129, 0.2664], ["H", "2i", 0.0535, 0.6806, 0.366], ["H", "2i", 0.1475, 0.9797, 0.6853], ["H", "2i", 0.1594, 0.3948, 0.8449], ["H", "2i", 0.1649, -0.0004, 0.2958], ["H", "2i", 0.1806, 0.4139, 0.5252], ["H", "2i", 0.2421, 0.0485, 0.1045], ["H", "2i", 0.3411, 0.7786, 0.0673], ["H", "2i", 0.3756, 0.0149, 0.5423], ["H", "2i", 0.3757, 0.6518, 0.4637], ["H", "2i", 0.4146, 0.8325, 0.7323], ["H", "2i", 0.4383, 0.3099, 1.0101], ["H", "2i", 0.42, 0.3915, 0.3246]], "relaxed_in": "r²SCAN+rVV10", "starting_structure": "a measured one from the Crystallography Open Database"}, "values": {"gap_slope_with_pressure_meV_per_GPa": -208, "gap_slope_with_log_volume_eV": 2.79, "least_direct_gap_slope_with_log_volume_eV": 2.46, "hydrostatic_bulk_modulus_GPa": 13.4}, "ground_state": {"method": "r²SCAN+rVV10", "program": "dft", "energy_above_hull_meV_per_atom": 178, "band_gap_eV": 4.44, "band_gap_with_spin_orbit_eV": 4.31, "magnetic_order": "none"}, "notes_on_the_results": {"notes": ["With 2% less and more volume (steps of 0.02 in ln V), and the shape and atoms relaxed, the pressure changes by +0.29 and −0.24 GPa, which is a bulk modulus of 13.4 GPa. Each 1% of volume changes a by 0.34%, b by 0.37% and c by 0.24%, and the angles too.", "The r²SCAN+rVV10 gap changes by −59 meV when squeezed and by +53 meV when stretched, so dE/d ln V is 2.79 eV and dE/dP is −207.9 meV per GPa.", "The least direct gap changes by −52 meV when squeezed and by +46 meV when stretched, so its dE/d ln V is 2.46 eV and its dE/dP is −182.7 meV per GPa."]}, "run_times": {"this_property": ["r²SCAN+rVV10 relaxation in a fixed cell, 11 runs (68 atoms, 72 k-points): from 45 s (1 step) to 4.6 min (8 steps) on 16 vCPUs, summing to 30 min.", "r²SCAN+rVV10 single point with band energies, 3 runs (68 atoms, 18 k-points, bands at 67 k-points): 40 to 62 s each on 16 vCPUs (Intel Xeon), summing to 2.4 min.", "Together these used 8.6 vCPU-hours."]}}